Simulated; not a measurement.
{"formula": "C11H17Br2InN4OS", "space_group": "P-1", "property": "refractive index and optical absorption", "method": {"name": "r²SCAN+rVV10 by independent particles, moved to HSE06's gap, without excitons, local fields, phonons or spin–orbit coupling", "program": "dft", "known_error": "In our tests on three crystals of molecules or rare-gas atoms the refractive index was 6 to 9% too high, partly because their relaxed cells are denser than the measured ones."}, "notes": ["Local fields, which are strong in a molecule or a molecular ion, would lower the index most along its bonds, and can halve the birefringence, though they hardly changed a carbonate's.", "The onsets rest on HSE06's gap, which is too narrow in such crystals, and leave out excitons, which lower a real edge and so take back much of that error, or reverse it. In our two tests, that gap lay 0.3 and 0.4 eV above the measured edge of absorption.", "Coordinates of k are in the reciprocal axes of the conventional cell.", "The remaining notes are on the crystal's structure and ground state.", "In a crystal of molecules, the gap in r²SCAN+rVV10 was typically 35 to 45% narrower than by G₀W₀ in our tests."], "structure": {"cell": {"a": 7.063, "b": 9.985, "c": 12.24, "alpha": 82.76, "beta": 75.5, "gamma": 72.39}, "sites": [["N", "2i", -0.0004, 0.3955, 0.2355], ["N", "2i", 0.0809, 0.5194, 0.679], ["N", "2i", 0.1641, 0.2059, 0.0767], ["N", "2i", 0.2493, 0.4873, 0.4966], ["H", "2i", 0.0451, 0.6449, 0.1899], ["H", "2i", 0.091, 0.3359, 0.5617], ["H", "2i", 0.1304, 0.6268, 0.0418], ["H", "2i", 0.2083, 0.0088, 0.0237], ["H", "2i", 0.233, 0.6207, 0.3494], ["H", "2i", 0.2498, 0.0447, 0.4638], ["H", "2i", 0.3046, 0.5646, 0.1289], ["H", "2i", 0.3502, 0.2812, 0.5674], ["H", "2i", 0.3801, 0.9192, 0.3597], ["H", "2i", 0.3338, 0.4706, 0.9296], ["H", "2i", 0.3965, 0.4466, 0.3299], ["H", "2i", 0.2815, 0.2956, 0.4353], ["H", "2i", 0.3959, 0.1623, 0.2519], ["H", "2i", 0.4137, 0.0539, 0.8334], ["H", "2i", 0.4725, 0.5713, 0.3868], ["H", "2i", 0.4812, 0.2898, 0.7865], ["H", "2i", 0.4932, 0.9649, 0.6087], ["In", "2i", 0.0307, 0.8246, 0.7493], ["C", "2i", 0.107, 0.4368, 0.1415], ["C", "2i", 0.1474, 0.5764, 0.1245], ["C", "2i", 0.1714, 0.5748, 0.5821], ["C", "2i", 0.1949, 0.3349, 0.0535], ["C", "2i", 0.2403, 0.1095, -0.0007], ["C", "2i", 0.2422, 0.3415, 0.5167], ["C", "2i", 0.3095, 0.3674, 0.9482], ["C", "2i", 0.3428, 0.5346, 0.3844], ["C", "2i", 0.3553, 0.1353, 0.8934], ["C", "2i", 0.361, 0.0251, 0.3834], ["C", "2i", 0.3906, 0.2664, 0.8682], ["O", "2i", 0.285, 0.1276, 0.3001], ["S", "2i", 0.1976, 0.7448, 0.5536], ["Br", "2i", 0.0162, 0.9109, 0.2621], ["Br", "2i", 0.3541, 0.7514, 0.8463]], "relaxed_in": "r²SCAN+rVV10", "starting_structure": "a measured one from the Crystallography Open Database"}, "values": {"refractive_index_at_long_wavelengths": 1.89, "electronic_permittivity": 3.63, "refractive_index_at_589_nm": 2.04, "refractive_index_at_589_nm_by_polarisation": {"at 27° from a": 1.67, "at 14° from b": 1.93, "at 32° from c": 2.53}, "birefringence_at_long_wavelengths": 0.523, "birefringence_at_589_nm": 0.858, "abbe_number": 4.2, "onset_of_direct_absorption_at_1_per_μm_eV": 2.77, "onset_above_band_gap_eV": 0.09, "onset_of_direct_absorption_at_10_per_μm_eV": 2.78, "direct_absorption_at_589_nm_per_μm": 0, "efficiency_of_an_ideal_solar_cell_0.5_μm_thick_by_direct_absorption_percent": 6.8}, "ground_state": {"method": "r²SCAN+rVV10", "program": "dft", "energy_above_hull_meV_per_atom": 209, "magnetic_order": "none"}, "notes_on_the_results": {"notes": ["Every transition is moved up by 0.65 eV, which makes the least direct gap 2.77 eV, as in HSE06. The band gap in HSE06 is 2.68 eV, and without phonons nothing is absorbed between the two.", "The transition across r²SCAN+rVV10's least direct gap, at the zone-boundary point k = (0.5, 0, 0), is allowed: its Kane energy 2|p|²/m is 1.45 eV, as a mean over polarisations.", "Some polarisation reaches 1 per μm at 2.77 eV, and at 3.89 eV all of them do, a spread of 1.12 eV. The first polarisation lies at 34° from c and the last at 16° from a, 88° apart. In between, the strongest absorption falls back to 0.00 per μm, at 3.28 eV.", "Up to 10 eV, the mean ε₂, smoothed by 0.1 eV, has 7 peaks, of which the lowest in energy and the most prominent are 5.6 at 3.0 eV, 1.2 at 4.0 eV, 3.0 at 5.8 eV and 2.3 at 6.7 eV.", "The mean indices, the absorption, its onsets and the efficiency are from n and k averaged over the three principal polarisations, whose permittivities are the eigenvalues of the complex tensor. The electronic permittivity is the mean of those eigenvalues in the static limit, and so needn't be the mean index squared.", "Sunlight (AM1.5G) offers 4.2 mA/cm² above the band gap of 2.68 eV, of which a film 500 nm thick on a mirror, with no reflection at its front, absorbs 3.1 by direct transitions. With only the radiative loss of a perfect absorber with that gap, a film's efficiency would be 6.8%.", "At photon energies where a polarisation has a negative ε₁ and an ε₂ under 0.05, it reflects light and hardly absorbs it, so its k counts as zero in the absorption, the onsets and the efficiency. That holds for a uniform film, and for these smeared lines, which have no far tails. Lines with tails could absorb much of that light, and so could a film of very fine grains, unless all three ε₁ are negative. Counting that k would raise the efficiency from 6.8 to 7.3%."]}, "run_times": {"this_property": ["HSE06 single point with band energies (74 atoms, 12 k-points, bands at 6 k-points): 47 s on 32 vCPUs (Intel Xeon).", "r²SCAN+rVV10 single point with independent-particle optics (74 atoms, 24 k-points, 12-point k-mesh for the optics, 307 bands, k·p interpolation between the k-points): 33 s on 16 vCPUs (AMD EPYC).", "r²SCAN+rVV10 single point with independent-particle optics (74 atoms, 24 k-points, 1 k-point for the optics, 97 empty bands): 25 s on 16 vCPUs (AMD EPYC).", "Together these used 41 vCPU-minutes."]}}